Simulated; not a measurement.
{"step": "acac* + H2O2* → Hacac* + OOH*", "abbreviations": {"Hacac": "acetylacetone (enol), C5H8O2", "acac": "acetylacetonate, C5H7O2"}, "face": "Pt(111)", "about": "Part of a network of reactions for the thermal atomic layer deposition of Pt on itself. The slab was cut from the crystal at rev-vdW-DF2's lattice (a = 3.954 Å), and is 6.8 Å thick, with its lowest 50% of atoms held. In rev-vdW-DF2's tests of this slab with Cl, CO and an adatom, a finer k-mesh than the energies' moved an energy of adsorption by up to 0.02 eV (1.5%), a wider cell (where the site was the same) by 0.03 eV (1.7%), and more held layers by 0.04 eV (2.7%), where the percentages are of those energies' mean size.", "method": "Plane-wave PAW DFT in our DFT code. rev-vdW-DF2 made the structures and vibrations, from starts that learned potentials proposed, and r²SCAN+rVV10, optB88-vdW and RPBE are single points on those structures. optB88-vdW is close kin to rev-vdW-DF2, so their agreement shows little, and RPBE has no dispersion, so it binds large fragments too weakly. A star marks what is adsorbed. Each fragment is alone in its cell on a clean face, where a film that grows is crowded and rough. Energies are electronic, with no zero-point energy unless they say so. The slab is Pt76, with its lowest 38 atoms held, in a cell of 1.29 nm² by 25 Å, with a dipole correction. Its k-mesh is 2×2 shifted for structures and 3×3 shifted for energies, which are extrapolated from a Gaussian smearing of 0.2 eV. Each energy had a search for lower electronic states. rev-vdW-DF2's also tested for a magnet, and the other methods have spin only where it found one. Wavenumbers are with the slab held still, so by the reduced mass the stretch of a bond to one of its atoms is too low, by up to about half where that atom is much the lighter. Reactants and products are each at their lowest found, and apart, from runs that aren't among those timed here. Atoms count as bonded within 1.22 times the sum of their covalent radii plus 0.1 Å, and hollows of different stacking aren't told apart.", "search": "The learned potential PET-MAD began 18 scans and 40 guesses with the bonds half made, and refined the lowest, which it also tried at 24 other places. Another learned potential climbed from 32 copies of the lowest tops. DFT tried 3 of the lowest paths, and a lower one may exist. Moves between sites and conformers are taken to be faster than the step. One calculator jumped between all these structures, which is the likely cause of any warning on its trajectory's energy.", "known_errors": ["Against 15 barriers of small molecules on Ru, Rh, Ir and NiAl, derived from measurements (three are those of functionals that match molecular beams, one of them RPBE), the mean absolute error was 0.41 eV (46% of the mean size) in rev-vdW-DF2, 0.50 (55%) in r²SCAN+rVV10, 0.35 (39%) in optB88-vdW and 0.16 (18%) in RPBE. On average rev-vdW-DF2 put the 7 from the gas 0.56 eV (77%) too low, the 5 splittings on the surface 0.29 eV (31%) too low and the 3 recombinations 0.28 eV (22%) too high. In rev-vdW-DF2, 29 differences between them of over 0.2 eV (0.87 on average) were 58% off, and 86% had the right sign. So rev-vdW-DF2 missed our pass mark (0.2 eV and 25%, with differences under 50% off and 85% right in sign). RPBE met it. Trends between faces are barely tested. No measured case had a halogen, a precursor or a large ligand, or was on Mo or a silicide.", "A random 162 steps were searched again on PET-MAD alone, about three times as hard and from another seed. In rev-vdW-DF2 its top was over 0.1 eV lower (about 14% of a typical barrier) in 24, and that much higher in 11. Only 10 of the lower ones were converged saddles that lead to the products, and those were at most 0.5 eV lower.", "As a test of the program alone, VASP made r²SCAN+rVV10 single points on the same structures for 1099 steps of smaller fragments without spin. Its barriers differed from our DFT code's by a mean 0.004 eV (0.6% of their mean size), and by at most 0.03."], "outcome": "The top is a saddle that was converged on DFT's forces, with a negative curvature along its mode. DFT relaxations from its two sides gave the structures before and after it. Those could stop at 0.05 eV/Å, so either may be a shelf and no true minimum.", "top_above_the_reactants_eV": {"rev-vdW-DF2": -0.18, "r²SCAN+rVV10": -0.18, "optB88-vdW": -0.17, "RPBE": 0.09, "range": "0.27 eV, 174% of their mean size (0.01 eV without RPBE)"}, "reaction_energy_eV": {"rev-vdW-DF2": -0.14, "r²SCAN+rVV10": -0.17, "optB88-vdW": -0.11, "RPBE": 0.1, "range": "0.27 eV, 208% of their mean size (0.06 eV without RPBE)", "signs": "differ, but only by RPBE's"}, "rates": {"about": "By transition-state theory, at kT/h over the highest in free energy of the top and the two sides, with no tunnelling, diffusion or count of equivalent paths. Where two fragments meet, a constant is per site, and is to be multiplied by both coverages. The adsorbate's atoms vibrate harmonically on a rigid slab, with imaginary modes and those under 50 cm⁻¹ raised to that, which understates the entropy of what is loosely bound.", "°C": [200, 300, 400], "forward": {"rev-vdW-DF2_zero_point_change_to_the_top_eV": -0.07, "rev-vdW-DF2_prefactor_over_the_top_at_300_°C_per_s": "3.4e+11", "log10_rate_constant_per_s": {"rev-vdW-DF2": [13.0, 12.9, 12.7], "r²SCAN+rVV10": [13.0, 13.1, 13.0], "optB88-vdW": [12.8, 12.6, 12.5], "RPBE": [10.6, 10.8, 10.9], "range": [2.4, 2.3, 2.1], "range_without_RPBE": [0.2, 0.5, 0.5]}}, "backward": {"rev-vdW-DF2_zero_point_change_to_the_top_eV": -0.09, "rev-vdW-DF2_prefactor_over_the_top_at_300_°C_per_s": "6.5e+12", "log10_rate_constant_per_s": {"rev-vdW-DF2": [12.9, 13.1, 13.1], "r²SCAN+rVV10": [12.6, 13.0, 13.1], "optB88-vdW": [13.0, 13.1, 13.1], "RPBE": [13.0, 13.1, 13.1], "range": [0.4, 0.1, 0.0], "range_without_RPBE": [0.4, 0.1, 0.0]}}}, "in_rev-vdW-DF2": {"apart": {"acac*": "O to 1 Pt (×2); C to 1 Pt (×2)", "H2O2*": "O to 1 Pt", "Hacac*": "C to 1 Pt (×2); O to 1 Pt", "OOH*": "O to 1 Pt (×2)"}, "along_the_path": {"before": {"eV_against_the_top_on_the_structures_mesh": -0.01, "parting_O15–H16_Å": 1.06, "forming_O14–H16_Å": 1.47, "bonded": "O to 1 Pt (×3); C to 1 Pt (×2)"}, "top": {"eV_against_the_top_on_the_structures_mesh": 0.0, "parting_O15–H16_Å": 1.16, "forming_O14–H16_Å": 1.29, "bonded": "O to 1 Pt (×3); C to 1 Pt (×2)"}, "after": {"eV_against_the_top_on_the_structures_mesh": -0.09, "parting_O15–H16_Å": 1.54, "forming_O14–H16_Å": 1.03, "bonded": "O to 1 Pt (×2); C to 1 Pt (×2)"}}, "at_the_top": {"bonds_to_the_slab_Å": {"O6–Pt(s)": [2.17], "C7–Pt(s)": [2.1], "C9–Pt(s)": [2.15], "O14–Pt(s)": [2.22], "O15–Pt(s)": [2.12]}, "own_bonds_Å": {"C1–C5": 1.5, "C5–O6": 1.26, "C5–C7": 1.47, "C7–C9": 1.53, "C9–C10": 1.52, "C9–O14": 1.38, "O15–H16": 1.16, "O15–O17": 1.47}, "bader_charge_e": -0.36, "bader_charges_e": {"C1": 0.01, "C5": 0.83, "O6": -1.04, "C7": -0.07, "C9": 0.5, "C10": 0.01, "O14": -1.0, "O15": -0.53, "O17": -0.55}, "work_function_eV": {"clean": 5.95, "with_it": 5.03}, "d_band_centre_of_the_bonded_atoms_when_clean_eV": -2.18, "largest_move_of_a_slab_atom_Å": 0.15, "wavenumbers_cm-1": "416i 52 70 102 116 123 138 173 209 215 221 232 262 284 296 305 373 407 461 519 543 575 643 647 780 798 913 944 959 975 990 1017 1114 1140 1180 1291 1306 1328 1334 1351 1397 1412 1422 1438 1502 1651 2904 2935 2983 2992 3023 3060 3061 3372", "structure_Å": "C1 0.00 0.00 3.68; H2 1.05 0.25 3.89; H3 -0.49 -0.39 4.59; H4 -0.55 0.91 3.38; C5 -0.10 -1.01 2.58; O6 0.96 -1.54 2.16; C7 -1.44 -1.38 2.08; H8 -2.23 -0.82 2.60; C9 -1.79 -2.86 2.09; C10 -1.09 -3.74 3.12; H11 0.00 -3.66 3.02; H12 -1.39 -3.40 4.13; H13 -1.38 -4.79 3.01; O14 -3.17 -2.97 2.13; O15 -3.92 -5.28 2.09; H16 -3.52 -4.21 2.27; O17 -3.12 -6.19 2.93; H18 -3.23 -7.03 2.42; Pt(s) 1.04 -2.00 0.04; Pt(s) -1.57 -0.80 0.07; Pt(s) -1.26 -3.59 0.14; Pt(s) -3.86 -2.50 0.07; Pt(s) -3.52 -5.37 0.01"}}, "notes": ["In rev-vdW-DF2, r²SCAN+rVV10, optB88-vdW the top lies below the reactants or the products, so the barrier is only the rise to the higher of those."], "notes_on_the_results": {"doubts": ["The minimum just before the top, with the reactants side by side, lies 0.21 eV below them apart, so the barrier from there is that much higher."]}, "run_times": ["a search for a fragment's poses with the learned potential PET-MAD (90 atoms): 834 s on 16 vCPUs (AMD EPYC).", "a search for a step's saddles with the learned potential PET-MAD (94 atoms): 1,539 s on 16 vCPUs (AMD EPYC).", "rev-vdW-DF2 search for a saddle and its ends in our DFT code, with the learned potential PET-MAD choosing the steps, 2 runs (94 atoms): 677 to 1,365 s each on 16 vCPUs (Intel Xeon).", "rev-vdW-DF2 relaxation of a slab in our DFT code (76 atoms): 85 s on 16 vCPUs (Intel Xeon).", "rev-vdW-DF2 single point on a slab in our DFT code, with a search for lower electronic states, 3 runs (76 to 94 atoms): 26 to 952 s each on 16 vCPUs (AMD EPYC, Intel Xeon).", "r²SCAN+rVV10 single point on a slab in our DFT code, with a search for lower electronic states, 2 runs (76 to 94 atoms): 201 to 276 s each on 16 vCPUs (AMD EPYC).", "optB88-vdW single point on a slab in our DFT code, with a search for lower electronic states, 2 runs (76 to 94 atoms): 103 to 106 s each on 16 vCPUs (AMD EPYC).", "RPBE single point on a slab in our DFT code, with a search for lower electronic states, 2 runs (76 to 94 atoms): 78 to 88 s each on 16 vCPUs (AMD EPYC, Intel Xeon).", "searches for saddles and their ends with a learned potential, and not DFT (94 atoms): 36 s on one shared H100.", "rev-vdW-DF2 force constants of an adsorbate by finite differences in our DFT code, 3 runs (94 atoms): 866 to 1,485 s each on 16 vCPUs (AMD EPYC, Intel Xeon)."]}